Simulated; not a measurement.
{"formula": "Na2SrMnBr8", "space_group": "P2/m", "property": "effective masses", "method": {"name": "r²SCAN+U+rVV10 without spin–orbit coupling or phonons, as the bare bands' conductivity masses, averaged over each edge's carriers at 300 K", "program": "The DFT code and BoltzTraP2 26.3.1"}, "notes": ["The layers lie in the bc plane.", "A carrier's mass is the harmonic mean over directions.", "The distance to the next band is the least at one k-point, among the states within 0.1 eV of the edge.", "A density-of-states mass is that of one band with both spins which would hold as many carriers.", "The moments are held in their order, which a real crystal may have lost at 300 K. Another order, even of nearly the same energy, can halve or double a heavy mass.", "These masses can depend strongly on the U, and with the same U two codes differed by a quarter in one of our tests. Real carriers in such a crystal may hop as small polarons, which are left out.", "Coordinates of k are in the reciprocal axes of the conventional cell.", "The remaining notes are on the crystal's structure and ground state.", "In our tests on five chlorides and bromides, the gap in r²SCAN with a U was up to 1.5 eV too narrow.", "r²SCAN+U+rVV10 can choose the wrong magnetic order, or give one to a crystal that really has none."], "caution": "Some of these results are doubtful; see the notes after them.", "values": {"electron_mass_mₑ": 4.8, "electron_masses_by_direction_mₑ": {"at 13° from [101]": 2.0, "at 5° from [10−1]": 10, "along b": 35}, "electron_mass_within_layers_mₑ": 9.4, "electron_density_of_states_mass_mₑ": 4.8, "effective_density_of_conduction_states_at_300_K_per_cm3": 2.6e+20, "conduction_bottom_at": "near k = (0.17, 0.43, 0.26)", "distance_to_the_next_conduction_band_of_its_spin_eV": 0.24, "distance_to_the_conduction_bottom_of_the_other_spin_eV": 2.49, "hole_mass_mₑ": 1.0, "hole_masses_by_direction_mₑ": {"at 20° from [101]": 0.59, "along b": 1.2, "at 12° from [10−1]": 2.6}, "hole_mass_within_layers_mₑ": 1.4, "hole_density_of_states_mass_mₑ": 0.66, "effective_density_of_valence_states_at_300_K_per_cm3": 1.4e+19, "valence_top_at": "Γ", "distance_to_the_next_valence_band_of_its_spin_eV": 0.18, "distance_to_the_valence_top_of_the_other_spin_eV": 0.12}, "structure": {"cell": {"a": 6.164, "b": 8.56, "c": 7.05, "beta": 108.24}, "sites": [["Na", "2i", 0, 0.2505, 0], ["Sr", "1c", 0, 0, 0.5], ["Mn", "1f", 0, 0.5, 0.5], ["Br", "2m", 0.2847, 0, 0.2182], ["Br", "2n", 0.2322, 0.5, 0.2736], ["Br", "4o", 0.2551, 0.293, 0.7122]], "relaxed_in": "r²SCAN+U+rVV10 (U = 1.7 eV on Mn)", "starting_structure": "a calculated one from the Alexandria database"}, "ground_state": {"method": "r²SCAN+U+rVV10", "program": "dft", "energy_above_hull_meV_per_atom": 109, "magnetic_order": "ferromagnetic", "kind_of_order_is_decided_in_this_method": false}, "notes_on_the_results": {"notes": ["The gap of these bands, 0.15 eV, is well under HSE06's, 0.62, but HSE06 can overstate the gaps of such compounds, so either may be the nearer.", "The real crystal may be a metal, without these band edges.", "The remaining notes are on the crystal's structure and ground state.", "The magnetic order is undecided, since the lowest states are too close to rank with confidence.", "The gap depends on the order: in r²SCAN+U+rVV10 and on the same k-points, another state, with opposed spins and no net moment, has a gap that is 0.12 eV wider."], "on_the_method": {"known_error": "We have no test on magnets or on bands as narrow as its electrons', whose masses depend strongly on the functional and the U, and whose real carriers often hop as small polarons."}}, "run_times": {"this_property": ["r²SCAN+U+rVV10 single point with band energies, 7 runs (12 atoms, 192 k-points, spin-polarised): from 23 s (bands at 1 k-point) to 49 s (bands at 320 k-points) on 16 vCPUs, summing to 4.1 min.", "BoltzTraP2, band interpolation and Boltzmann transport (12 atoms, 7 bands, 568 irreducible k-points): 18 s on 4 vCPUs (AMD EPYC).", "Together these used 67 vCPU-minutes."]}}